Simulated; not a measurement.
{"formula": "Cs2SO4", "space_group": "Pnma", "property": "point defect", "of": {"defect": "O vacancy", "site": ["O", "4c", 0.4376, 0.25, 0.5881]}, "method": {"name": "DD-RSH-CAM supercell at one k-point, with the atoms held where r²SCAN left them after a search in PBEsol, and corrected for its size", "program": "VASP 6.6.1, with our DFT code for the band gap and the permittivities, and pydefect 0.10.1 for the correction", "known_error": "Seven anion vacancies' levels were 0.2 eV from measured ones on average."}, "notes": ["The remaining notes are on the crystal's structure and ground state.", "The gap in r²SCAN is typically 20 to 30% too narrow, by our tests."], "caution": "Some of these results are doubtful; see the notes after them.", "values": {"host_band_gap_eV": 9.92, "stable_charges": [2, 1, 0], "further_charges_may_be_stable": true, "transition_levels": [{"charges": "+2/+1", "above_valence_band_eV": 1.85, "below_conduction_band_eV": 8.07}, {"charges": "+1/0", "above_valence_band_eV": 4.1, "below_conduction_band_eV": 5.82}]}, "structure": {"cell": {"a": 8.279, "b": 6.259, "c": 10.962}, "sites": [["Cs", "4c", 0.0121, 0.25, 0.1982], ["Cs", "4c", 0.3264, 0.25, 0.9086], ["S", "4c", 0.2587, 0.25, 0.5828], ["O", "4c", 0.2026, 0.25, 0.4536], ["O", "4c", 0.4376, 0.25, 0.5881], ["O", "8d", 0.1949, 0.056, 0.6448]], "relaxed_in": "r²SCAN", "starting_structure": "a measured one from the Crystallography Open Database"}, "ground_state": {"method": "r²SCAN", "program": "our DFT code", "energy_above_hull_meV_per_atom": 0, "magnetic_order": "none"}, "notes_on_the_results": {"notes": ["From another starting structure this defect rearranged the whole cell, so a lower form exists, its energies are upper limits, and its levels may be wrong.", "Charges from +2 to 0 were calculated, in a supercell of 56 atoms whose images lie 10.4 Å apart. There, at one mean-value k-point, away from Γ, VASP relaxed seven defect structures with PBEsol, and then, with r²SCAN, the best at each charge that the defect held. A relaxation stops, often at its first step in the second functional, once it is predicted to gain under 4 meV more in the first or 8 meV in the second, and that gain is counted. One that runs out of steps may have up to 50 meV left. The size correction (after Kumagai and Oba) uses a static permittivity of 6.4 to 7.0 by axis. Of two sites it is on the one that is lowest at a charge of +2, by 0.09 eV in PBEsol. Its other charges were started only there, and on another site its levels may differ.", "VASP then ran DD-RSH-CAM on three of the defect's structures and on the perfect cell, with the atoms held. Those are the states that were stable in r²SCAN or might become so, and the hybrid hasn't tested any other charge. The valence-band top is the perfect cell's highest level, moved by r²SCAN's step from its k-point to the true top, and the gap of 9.9 eV is DD-RSH-CAM's by our DFT code. DD-RSH-CAM's share of exact exchange falls from 100% at short range to 40% at long range, which is the inverse of the crystal's electronic permittivity, and is half way between at 0.4 Å.", "As the Fermi level rises through the gap, the defect's charge goes from +2 to +1, then 0. (+2/+1) lies 1.85 eV above the valence-band top and 8.07 eV below the conduction-band bottom. (+1/0) lies 4.10 eV above the valence-band top and 5.82 eV below the conduction-band bottom. No negative state was found to be stable in the gap.", "Counting from the valence-band top, the study from r²SCAN's energies, in HSE06's gap of 7.0 eV, has (+1/0) at 1.85 eV. That puts (+1/0) 5.17 eV below HSE06's conduction-band bottom.", "At a charge of +2, its nearest S (at first 1.48 Å away) moves about 0.3 Å outwards. At a charge of +1, with one unpaired electron and 99% of the atoms' spin on one S and three O, its nearest S (at first 1.48 Å away) moves about 0.05 Å outwards. At a charge of 0, its nearest S (at first 1.48 Å away) moves about 0.15 Å inwards.", "At a charge of 0, DD-RSH-CAM leaves a force of 2.6 eV/Å, net of any in the perfect cell, on an atom, so that state might gain up to some tenths of an eV by relaxing.", "It didn't settle on every site, so a lower one may have been missed. No run was made at a negative charge, since the search stops where PBEsol shows no level of the defect's own for more electrons, so such a state isn't ruled out.", "The study in r²SCAN has these doubts, which the hybrid hasn't tested. At a charge of +2, the S that has lost its O may regain a fourth bond by sharing an anion from nearby. Two thirds of such vacancies relaxed to that form in our runs, but no starting structure had it, and this one may have missed it. Of eight that missed it and were repeated in a larger supercell, two reached it there, in zircon-type YVO₄ and ScVO₄, and their energies fell by 1.7 and 1.0 eV. So here the energy at +2 may be too high, and a level too low or missing.", "In the study in r²SCAN, the last hole at a charge of +2 is bound hardly more deeply, if at all, than one that traps itself in the perfect crystal, which gains 0.98 eV with its self-interaction avoided. So it may belong or pass to the host, and that charge may not be stable. In our tests on nine oxides of Zn, Cd or main-group metals, DD-RSH-CAM's gap was always wider than the measured one, by 0.7 eV on average. So this gap may be too wide, and levels may lie nearer one edge or both than is given.", "The remaining notes are on the crystal's structure and ground state.", "Learned potentials relaxed some other structures of this formula and put them higher, and DFT didn't calculate them, so one may still be lower."]}, "run_times": {"this_property": ["Our DFT code, r²SCAN DFPT permittivity and Born charges with their ground state (28 atoms, 24 k-points, further k-points of its own for the field's response): 20 s on 16 vCPUs (AMD EPYC).", "Our DFT code, RPA@r²SCAN dielectric matrix at one q-point with its ground state (28 atoms, 2 k-points, 2,369 empty bands, 100 eV screening cutoff): 3.2 min on 16 vCPUs (Intel Xeon).", "Our DFT code, DD-RSH-CAM single point (28 atoms, 12 k-points): 1.8 min on 16 vCPUs (Intel Xeon).", "Our DFT code, DD-RSH-CAM's screened stand-in single point with band energies (28 atoms, 12 k-points, bands at 1 k-point): 3.2 min on 16 vCPUs (Intel Xeon).", "Our DFT code, r²SCAN single point (28 atoms, 24 k-points): 21 s on 4 vCPUs (Intel Xeon).", "Our DFT code, HSE06 single point with band energies (28 atoms, 12 k-points, bands at 1 k-point): 99 s on 16 vCPUs (Intel Xeon).", "Our DFT code, r²SCAN single point with band energies (28 atoms, 54 k-points, bands at 4 k-points): 9 s on 16 vCPUs (AMD EPYC).", "Our DFT code, r²SCAN DFPT Γ-point phonons, permittivity and Born charges with their ground state (28 atoms, 24 k-points, further k-points of its own for the field's response): 76 s on 16 vCPUs (AMD EPYC).", "pydefect, finite-size charge corrections, 10 runs: 1 to 2 s each on 4 vCPUs, summing to 18 s.", "Its runs, timed or not, include those on the perfect crystal, and the semilocal search for the defect's structures."]}}